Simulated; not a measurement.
{"material": "amorphous Ni₄₈B₂₉P₂₃", "nominal_atomic_percent": {"B": 29.0, "Ni": 48.0, "P": 23.0}, "how_its_cells_were_made": "The learned potential PET-MAD-S 1.6 cooled 6 melts of about 100 atoms (starting temperature 1900 to 2100 K) at 54 to 58 K/ps, with its pressure corrected to DFT's, to 45% of their starting temperature, and then to 300 K in a few ps. VASP, in r²SCAN at one k-point, without spin, then relaxed each glass's atoms and volume at 0 K. So fast a quench leaves more disorder than a real glass has, and the composition may really crystallise or unmix.", "cell": "Number 5 of 6. One cell's values scatter about the glass's.", "atoms_in_the_cell": {"B": 29, "Ni": 48, "P": 23}, "structure": {"method": "A learned potential's quench, relaxed in r²SCAN by VASP.", "cubic_cell_side_angstrom": 10.16, "positions_angstrom": {"B": [[7.96, 2.61, 5.66], [2.82, 6.04, 2.69], [6.08, 8.08, 9.04], [2.71, 8.71, 1.24], [7.1, 3.81, 6.67], [3.41, 7.11, 3.99], [3.71, 7.62, 6.96], [7.38, 9.15, 9.04], [6.07, 3.76, 0.57], [7.16, 0.63, 8.59], [1.58, 1.82, 5.42], [1.53, 3.06, 4.01], [5.26, 3.35, 9.24], [5.94, 9.67, 8.13], [2.44, 7.72, 2.66], [4.31, 3.8, 0.6], [0.74, 9.28, 4.64], [4.89, 8.42, 7.77], [3.65, 5.18, 1.45], [5.59, 8.21, 2.25], [0.33, 0.61, 5.32], [2.72, 7.14, 5.61], [5.62, 1.89, 3.4], [5.22, 7.36, 3.9], [2.12, 8.33, 4.29], [5.33, 5.05, 1.46], [8.93, 1.52, 1.13], [0.13, 6.9, 0.27], [8.83, 1.14, 6.01]], "Ni": [[1.55, 1.1, 3.46], [2.83, 1.5, 7.16], [1.59, 7.5, 7.44], [8.32, 8.24, 3.18], [1.32, 5.14, 7.92], [5.01, 1.79, 1.02], [8.74, 6.14, 1.54], [2.48, 10.02, 5.48], [2.41, 6.79, 0.78], [2.33, 4.43, 10.12], [6.96, 4.56, 8.86], [0.32, 1.84, 7.26], [5.1, 7.05, 0.47], [7.74, 4.48, 4.84], [7.78, 7.08, 8.06], [2.54, 0.68, 1.05], [5.19, 4.09, 7.33], [7.18, 2.35, 2.08], [0.73, 8.85, 2.72], [8.96, 9.45, 5.23], [9.0, 4.62, 7.42], [6.81, 0.45, 6.27], [3.48, 2.23, 4.59], [4.67, 6.36, 5.62], [4.54, 9.37, 0.96], [8.75, 9.93, 7.64], [7.13, 8.52, 0.85], [0.94, 8.99, 0.31], [9.82, 2.43, 4.8], [0.6, 2.08, 9.9], [2.9, 3.1, 2.16], [4.02, 8.98, 3.33], [5.07, 8.89, 5.71], [3.21, 8.46, 9.19], [7.08, 2.32, 9.79], [1.96, 3.67, 6.02], [5.17, 6.45, 8.19], [3.47, 2.45, 9.44], [0.06, 4.79, 4.52], [5.86, 2.61, 5.4], [6.18, 0.07, 2.62], [6.53, 6.55, 2.55], [4.57, 5.21, 3.39], [9.0, 3.6, 0.99], [0.04, 7.31, 4.92], [5.34, 1.54, 8.06], [7.91, 2.18, 7.57], [6.97, 7.11, 4.96]], "P": [[9.47, 8.03, 6.93], [6.19, 3.76, 3.48], [8.64, 6.2, 3.77], [3.92, 0.99, 2.78], [0.3, 0.13, 8.81], [9.89, 6.45, 8.55], [1.41, 5.79, 5.87], [8.74, 3.33, 3.19], [6.88, 9.35, 4.49], [3.04, 6.2, 8.85], [0.44, 0.73, 1.66], [2.02, 9.62, 7.71], [4.06, 4.2, 5.47], [3.97, 0.39, 9.37], [9.29, 8.26, 1.21], [9.04, 3.22, 9.03], [6.73, 5.73, 6.68], [7.38, 0.49, 0.75], [1.83, 3.13, 8.29], [4.6, 0.86, 6.02], [6.89, 5.78, 0.46], [1.48, 4.72, 2.89], [0.48, 5.06, 0.99]]}}, "density": {"method": "The volume that VASP's r²SCAN gave after the learned potential's quench.", "known_error": "Against 31 measured amorphous metals it was 3% high on average, and its root-mean-square error in a change was 9%.", "g_per_cm3": 6.08}, "resistivity": {"method": "Calculated by the Kubo–Greenwood formula, in r²SCAN without spin, by our plane-wave PAW DFT code, at 500 eV on a shifted 3×3×3 mesh. The formula's delta function is broadened to a half-width of 0.1 eV at 1/e of its height. The conductivity is averaged over the axes. The structure is VASP's relaxed one, with no thermal motion, so the temperature enters only by the Fermi function. Spin–orbit coupling, localisation beyond the cell, and a real sample's impurities, voids and surfaces are left out.", "known_error": "Our check covered only alloys that are at least half metal, which this isn't. One paper's six films of Ta, W or Mo, with over half Si and N, came out at 0.4 to 1.1 of their measured values.", "cautions": ["Some of these results are doubtful; see the notes after them."], "at_300_k_microohm_cm": 240.0, "at_other_broadenings_microohm_cm": {"0.05 eV": 261.0, "0.2 eV": 215.0, "0.4 eV": 195.0}, "notes_on_the_results": {"cautions": ["In this cell, the program found no broadening at which the conductivity is level at 300 K."]}}, "density_of_states": {"method": "Our sums over the same levels, in r²SCAN without spin, by our plane-wave PAW DFT code, each broadened by exp(−x²/s²) with s = 0.15 eV, and counting both spins.", "known_error": "It wasn't checked against measurements. A measured Sommerfeld coefficient is larger than the bare one, by the electrons' coupling to vibrations and spins.", "at_the_fermi_level_per_ev_and_atom": 0.35}, "run_times": ["r²SCAN ground state and Kubo–Greenwood sums in our DFT code (100 atoms): 124 s on 16 vCPUs (AMD EPYC)."]}